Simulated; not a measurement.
{"formula": "BaZn11", "space_group": "I4_1/amd", "property": "optical response and colour of a metal", "method": {"name": "r²SCAN", "program": "dft", "known_error": "In our tests on 21 metals, its reflectance near 633 nm missed the measured one by 4 percentage points in the median, but by 19 to 28 in copper, TiN and AuAl₂, and in an earlier test by 38 in VN."}, "notes": ["The spectrum is that of independent particles, without local fields or spin–orbit coupling. The free electrons' damping isn't calculated, but taken as 0.1 eV. The transitions between bands are smeared by 0.1 eV, and their lifetimes, which would smooth peaks and dips, are left out.", "A reflectance is a flat surface's at normal incidence, and the colour is that of its mirror reflection in daylight. They and ε are means over polarisations. The film is free-standing and has that mean ε, and the sunlight is AM1.5G. The sphere is far smaller than the wavelength, and a value for a range is a mean over photon energy.", "The lowest plasmon is taken as the first energy at which ε₁ rises through zero with an ε₂ under 2, or under 5 if that zero is sharp. The strongest peak of energy loss can lie far higher. Over 8 eV ε₁ often grazes zero, so the plasmon can be many eV wide, and another zero could have counted. Its energy hasn't been tested against measurement."], "structure": {"origin_choice": 2, "cell": {"a": 10.703, "c": 6.905}, "sites": [["Ba", "4a", 0, 0.75, 0.125], ["Zn", "4b", 0, 0.25, 0.375], ["Zn", "8d", 0, 0, 0.5], ["Zn", "32i", 0.1243, 0.0427, 0.1854]], "relaxed_in": "r²SCAN", "starting_structure": "a calculated one from the Alexandria database"}, "values": {"unscreened_plasma_energy_of_free_electrons_eV": 3.96, "least_unscreened_plasma_energy_over_polarisations_eV": 3.64, "polarisation_of_plasmon_and_onset": "across c", "lowest_plasmon_eV": 11.44, "interband_onset_eV": null, "reflectance_percent": {"450 nm": 73, "550 nm": 74, "633 nm": 75, "650 nm": 74}, "permittivity_at_633_nm": {"ε1": -22, "ε2": 44}, "interband_ε2": {"0.5 eV": 57, "0.75 eV": 59, "1 eV": 60, "1.25 eV": 57, "1.5 eV": 59, "2 eV": 41, "3 eV": 14, "5 eV": 3.3}, "plasmonic_quality_−ε1/ε2_at_633_nm": 0.51, "colour_CIELAB": {"L*": 89, "a*": 0, "b*": 1, "C*": 1}, "sunlight_absorbed_by_an_opaque_piece_percent": 29, "daylight_through_a_10_nm_film_percent": 11, "width_of_hyperbolic_range_eV": 0.0, "absorption_of_a_small_sphere_in_water_um2_per_um3": {"400 to 700 nm": 8.5, "700 to 1350 nm": 2.4}, "mean_interband_ε2_from_800_to_2500_nm": 59}, "ground_state": {"method": "r²SCAN", "program": "dft", "energy_above_hull_meV_per_atom": 29, "magnetic_order": "none"}, "notes_on_the_results": {"notes": ["The free electrons' plasma energy is 3.96 eV (4.1 across c and 3.6 along c). The plasmon is given for light polarised across c, where the crystal conducts best. That polarisation's ε₁ first rises through zero at 0.54 eV, but with an ε₂ of 71 that is too damped to count as a plasmon. The lowest zero that is sharp, or has little loss, is the plasmon at 11.44 eV.", "For light polarised across c, the ε₂ of the transitions between bands is already over 1 at 0.3 eV, the lowest energy that is looked at, so no onset is given. A clear window, in which it stays under 1 just above the plasmon, is looked for only where the plasmon lies under 5 eV.", "At 633 nm, depending on the polarisation, it reflects 73% across c and 77% along c, a contrast of 4 points.", "The absorption of a small sphere of it in water has no strong, clear peak between 0.5 and 5 eV, but rises to 99 μm² per μm³ by 5 eV. The sphere's plasmon needs ε₁ near −3.5 and a small ε₂.", "From 1.45 eV to 1.67 eV, ε₁ is negative for one polarisation and positive for another, and that is the widest of several such stretches. But to count as hyperbolic it has to be larger in size than ε₂ in both, and no such range is 0.05 eV wide. Within that stretch it comes nearest at 1.50 eV, where ε is 4.5 + 51i across c and −7.0 + 78i along c."]}, "run_times": {"this_property": ["r²SCAN single point with independent-particle optics (24 atoms, 160 k-points, 80-point k-mesh for the optics, 272 bands, k·p interpolation between the k-points): 95 s on 16 vCPUs (Intel Xeon)."]}}